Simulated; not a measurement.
{"formula": "MgPt6Bi", "space_group": "P4/mmm", "property": "Bader charges", "method": {"name": "r²SCAN, with Bader's analysis of the density", "program": "our DFT code", "known_error": "In our tests on over 100 crystals, our DFT code's and VASP's mean charges of an element differed by 0.01 e in the median, and by about 0.3 e at most, in perchlorates, where our DFT code's match a calculation with all the electrons."}, "notes": ["A Bader charge is not an oxidation state: in a salt it's usually smaller, and in an alloy it also counts how the atoms share the space.", "Our own script averages the atoms' charges, and gives any maximum of the density on a bond between two like atoms of a non-metal or metalloid to those atoms.", "Electrons between the atoms, as in an electride, count as an atom's unless the density has a maximum there.", "The values leave out spin–orbit coupling."], "structure": {"cell": {"a": 4.011, "c": 8.12}, "sites": [["Mg", "1a", 0, 0, 0], ["Pt", "1c", 0.5, 0.5, 0], ["Pt", "1d", 0.5, 0.5, 0.5], ["Pt", "4i", 0, 0.5, 0.2347], ["Bi", "1b", 0, 0, 0.5]], "relaxed_in": "r²SCAN", "starting_structure": "a calculated one from the Alexandria database"}, "values": {"mean_charges_e": {"Mg": 1.66, "Pt": -0.46, "Bi": 1.07}, "mean_basin_volumes_Å3": {"Mg": 5.0, "Pt": 18.2, "Bi": 16.4}}, "ground_state": {"method": "r²SCAN", "program": "our DFT code", "energy_above_hull_meV_per_atom": 43, "magnetic_order": "none"}, "run_times": {"this_property": ["Our DFT code, r²SCAN single point with Bader charges (8 atoms, 648 k-points): 20 s on 4 vCPUs (AMD EPYC)."]}}